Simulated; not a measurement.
{"formula": "Rb3Cu2F7", "space_group": "I4/mmm", "property": "relaxed structure and formation energy", "method": {"name": "r²SCAN", "program": "dft", "known_error": "On oxides and halides in our tests, it missed measured formation enthalpies by 0.07 eV per atom and volumes by 1% on average. Its competing phases and elements may have used any of our builds. Put on one zero, their energies agreed within 0.13 meV per atom in nine of ten, but about one magnetic run in fifty ended in another state."}, "notes": ["A learned potential took the relaxation's first steps, and DFT finished it. No distortion of lower symmetry was looked for, except any that an order of spins or orbitals brings, so the crystal may be unstable against one.", "The hull is built from a list of measured and predicted phases of these elements, in the same method. Most of those were relaxed by a learned potential and then loosely by DFT, which in a few left the potential's cell as it was.", "In our tests the cohesive energies of 22 transition metals missed by 0.4 eV per atom on average, and a compound carries its elements' errors in proportion.", "The states at the Fermi level are averaged over about 0.1 eV.", "A label such as Rb1 counts that element's sites, in the structure's order.", "The formation energy is relative to bcc Rb, fcc Cu and F₂ molecules.", "Our list of phases has no other structure of this formula, so none was compared.", "Without a U, r²SCAN can turn an insulating oxide or halide with moments into a metal.", "r²SCAN can give a metal moments that are too large, or that the real one lacks, and can choose the wrong order."], "caution": "Some of these results are doubtful; see the notes after them.", "structure": {"cell": {"a": 4.161, "c": 21.251}, "sites": [["Rb", "2a", 0, 0, 0], ["Rb", "4e", 0, 0, 0.1828], ["Cu", "4e", 0, 0, 0.4073], ["F", "2b", 0, 0, 0.5], ["F", "4e", 0, 0, 0.3166], ["F", "8g", 0, 0.5, 0.0928]], "relaxed_in": "r²SCAN", "before_relaxation": {"source": "a calculated one from the Alexandria database", "space_group": "I4/mmm", "cell": {"a": 4.179, "c": 21.945}, "sites": [["Rb", "2a", 0, 0, 0], ["Rb", "4e", 0, 0, 0.184], ["Cu", "4e", 0, 0, 0.4065], ["F", "2b", 0, 0, 0.5], ["F", "4e", 0, 0, 0.3148], ["F", "8g", 0, 0.5, 0.0935]]}}, "values": {"formation_energy_eV_per_atom": -2.448, "energy_above_hull_meV_per_atom": 30, "cohesive_energy_eV_per_atom": 3.8, "band_gap_eV": 0.0, "states_at_fermi_level_per_eV_per_atom": 0.16, "unenhanced_sommerfeld_coefficient_mJ_per_K2_per_mol_of_atoms": 0.37, "density_g_per_cm3": 4.66, "volume_Å3_per_atom": 15.33, "magnetic_order": "antiferromagnetic", "kind_of_order_is_decided_in_this_method": true, "net_moment_μB_per_formula_unit": 0.0, "dimensions_of_bonding": 3, "is_polar": false, "nearest_neighbours_Å": {"Cu–F": 1.93, "Rb–F": 2.83}, "neighbours": {"Rb1": "12 F (8 at 2.87 and 4 at 2.94 Å) [RbF₁₂ cuboctahedron]", "Rb2": "9 F (4 at 2.83, 1 at 2.84 and 4 at 2.94 Å)", "Cu": "6 F (1 at 1.93, 1 at 1.97 and 4 at 2.08 Å) [CuF₆ octahedron]", "F1": "2 Cu at 1.97 Å (180° apart) and 4 Rb at 2.94 Å", "F2": "1 Cu at 1.93 Å and 5 Rb (1 at 2.84 and 4 at 2.94 Å)", "F3": "2 Cu at 2.08 Å (180° apart) and 4 Rb (2 at 2.83 and 2 at 2.87 Å)"}, "shortest_distances_of_other_pairs_Å": {"Rb–Cu": 3.51, "Rb–Rb": 3.88, "Cu–Cu": 3.94}, "lowest_mixture_of_other_formulas": [{"formula": "Rb2CuF4", "space_group": "Cmce", "share_of_atoms": 0.583, "formation_energy_eV_per_atom": -2.547, "structure_is_by_analogy": true}, {"formula": "RbCuF3", "space_group": "I4/mcm", "share_of_atoms": 0.417, "formation_energy_eV_per_atom": -2.38, "structure_is_from": "the Materials Project"}], "energy_above_that_mixture_meV_per_atom": 30}, "notes_on_the_results": {"notes": ["Through its 6 F, Cu shares corners with 5 Cu (Cu–F–Cu 180°). That count leaves out Rb.", "The relaxed crystal is itself among the listed phases, one built by analogy.", "The Cu ions lie on a symmetry axis and, by a rough count from the net moment, may have their d level partly filled, and no run started from a Jahn–Teller distortion that alternates from ion to ion. So r²SCAN could have missed a gap that needs such a distortion, or an order of the orbitals or charges.", "It has no gap, as the valence and conduction bands overlap, by at least 0.69 eV."]}, "run_times": {"relaxation_and_ground_state": ["The learned potential PET-MAD, first guess at the structure, which DFT may not use (12 atoms): 10 s on 4 vCPUs (AMD EPYC).", "r²SCAN single point, 7 runs: from 7 s (12 atoms, 144 k-points, light settings) to 30 s (24 atoms, 72 k-points, spin-polarised, light settings) on 4 vCPUs (Intel Xeon), summing to 2.0 min.", "r²SCAN single point, 7 runs (spin-polarised): from 5 s (24 atoms, 100 k-points, light settings) to 46 s (24 atoms, 288 k-points) on 16 vCPUs, summing to 2.2 min.", "r²SCAN relaxation, 6 runs (spin-polarised): from 10 s (12 atoms, 576 k-points, 5 steps) to 41 s (24 atoms, 120 k-points, 7 steps) on 16 vCPUs, summing to 2.6 min.", "r²SCAN single point with band energies, 3 runs (12 atoms, 576 k-points, spin-polarised): from 21 s (bands at 10 k-points) to 33 s (bands at 119 k-points) on 16 vCPUs, summing to 78 s.", "Together these used 1.8 vCPU-hours."]}}